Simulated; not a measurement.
{"formula": "Ba7Ag4Au", "space_group": "Cm", "property": "electric field gradients and quadrupole couplings", "method": {"name": "r²SCAN", "program": "dft", "known_error": "These runs use's own PAW data, which differ from the ground state's."}, "notes": ["The gradients are for atoms at rest. Vzz is the tensor's principal value of largest size. A coupling is the size of eQVzz/h, for the isotope's tabulated quadrupole moment Q (Stone, IAEA, INDC(NDS)-0833, 2021). A site's number counts its element's sites in the structure's order.", "Spin–orbit coupling is left out, which can move the gradients at and beside Au. In our tests it moved some heavy elements' by next to nothing, and Bi's in Bi₂Se₃ by over half."], "caution": "Some of these results are doubtful; see the notes after them.", "values": {"sites": {"Ba1": {"Vzz_1e21_V_per_m2": -3.5, "asymmetry": 0.71, "isotope": "137Ba", "quadrupole_coupling_size_MHz": 20.0, "highest_NQR_line_MHz": 10.8}, "Ba2": {"Vzz_1e21_V_per_m2": -3.66, "asymmetry": 0.7, "isotope": "137Ba", "quadrupole_coupling_size_MHz": 20.9, "highest_NQR_line_MHz": 11.3}, "Ba3": {"Vzz_1e21_V_per_m2": 1.4, "asymmetry": 0.17, "isotope": "137Ba", "quadrupole_coupling_size_MHz": 8.0, "highest_NQR_line_MHz": 4.02}, "Ba4": {"Vzz_1e21_V_per_m2": 4.26, "asymmetry": 0.47, "isotope": "137Ba", "quadrupole_coupling_size_MHz": 24.3, "highest_NQR_line_MHz": 12.6}, "Ba5": {"Vzz_1e21_V_per_m2": 6.91, "asymmetry": 0.15, "isotope": "137Ba", "quadrupole_coupling_size_MHz": 39.5, "highest_NQR_line_MHz": 19.8}, "Ba6": {"Vzz_1e21_V_per_m2": 4.02, "asymmetry": 0.41, "isotope": "137Ba", "quadrupole_coupling_size_MHz": 23.0, "highest_NQR_line_MHz": 11.8}, "Ba7": {"Vzz_1e21_V_per_m2": 2.29, "asymmetry": 0.02, "isotope": "137Ba", "quadrupole_coupling_size_MHz": 13.1, "highest_NQR_line_MHz": 6.54}, "Ag1": {"Vzz_1e21_V_per_m2": -1.74, "asymmetry": 0.82}, "Ag2": {"Vzz_1e21_V_per_m2": -4.15, "asymmetry": 0.45}, "Ag3": {"Vzz_1e21_V_per_m2": -3.63, "asymmetry": 0.42}, "Ag4": {"Vzz_1e21_V_per_m2": -1.45, "asymmetry": 0.3}, "Au": {"Vzz_1e21_V_per_m2": -5.17, "asymmetry": 0.59, "Vzz_axis": "towards a neighbouring Ba", "isotope": "197Au", "quadrupole_coupling_size_MHz": 68.4, "highest_NQR_line_MHz": 36.1}}}, "structure": {"cell": {"a": 15.792, "b": 4.689, "c": 14.461, "beta": 104.66}, "sites": [["Ba", "2a", 0, 0, 0], ["Ba", "2a", 0.0711, 0, 0.5627], ["Ba", "2a", 0.2911, 0, 0.4203], ["Ba", "2a", 0.3817, 0, 0.7319], ["Ba", "2a", 0.5357, 0, 0.2755], ["Ba", "2a", 0.6906, 0, 0.8296], ["Ba", "2a", 0.7695, 0, 0.1389], ["Ag", "2a", 0.036, 0, 0.7814], ["Ag", "2a", 0.3347, 0, 0.9723], ["Ag", "2a", 0.7363, 0, 0.5915], ["Ag", "2a", 0.9167, 0, 0.3541], ["Au", "2a", 0.1512, 0, 0.2061]], "relaxed_in": "r²SCAN", "starting_structure": "a calculated one from the Alexandria database"}, "ground_state": {"method": "r²SCAN", "program": "dft", "energy_above_hull_meV_per_atom": 59, "magnetic_order": "none"}, "notes_on_the_results": {"notes": ["By Löwdin's projections in the DFT code, Au's d orbitals hold 9.70 electrons, and dxy + dx²−y² − (dxz + dyz)/2 − dz² is 0.00, with z along the axis of Vzz. These counts move charge from anions to cations, so they compare only between sites with like neighbours, and to about 0.03 electron. A positive imbalance makes Vzz more positive, but uneven p orbitals, which aren't counted, often outweigh it.", "The gradient at Au is less sure than the known error says. Those of linear gold(I) were 11 to 38% too small, and those of square-planar gold(III) up to 1.9 mm/s off, most of all where the measured one is near zero.", "At Ba1, Ba2, Ba3, Ba4, Ba5, Ba6, Ba7, Ag1, Ag2, Ag3 and Ag4, a coarser mesh of k-points may change the gradient by up to a quarter, or by 0.04 × 10²¹ V/m² where it is small.", "Where the asymmetry is near 1, Vzz's sign and axis say little."]}, "run_times": {"this_property": ["r²SCAN single point with electric field gradients (12 atoms, 432 k-points): 48 s on 16 vCPUs (AMD EPYC).", "r²SCAN single point with electric field gradients on a coarser k-mesh as a check (12 atoms, 225 k-points): 3.2 min on 4 vCPUs (Intel Xeon).", "r²SCAN single point (12 atoms, 225 k-points): 46 s on 16 vCPUs (AMD EPYC).", "Together these used 38 vCPU-minutes."]}}